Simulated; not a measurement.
{"formula": "Ca2RhCu3Ge4", "space_group": "P-4m2", "property": "electric field gradients and quadrupole couplings", "method": {"name": "r²SCAN", "program": "dft", "known_error": "In our tests on 74 crystals, 83 quadrupole couplings of various elements lay typically 10% from the measured ones, and within 25% four times in five, though small ones can be far off."}, "notes": ["The gradients are for atoms at rest. Vzz is the tensor's principal value of largest size. A coupling is the size of eQVzz/h, for the isotope's tabulated quadrupole moment Q (Stone, IAEA, INDC(NDS)-0833, 2021). A site's number counts its element's sites in the structure's order."], "caution": "Some of these results are doubtful; see the notes after them.", "structure": {"cell": {"a": 4.14, "c": 10.157}, "sites": [["Ca", "2g", 0, 0.5, 0.2511], ["Rh", "1a", 0, 0, 0], ["Cu", "1b", 0.5, 0.5, 0], ["Cu", "2g", 0, 0.5, 0.6338], ["Ge", "1c", 0.5, 0.5, 0.5], ["Ge", "1d", 0, 0, 0.5], ["Ge", "2g", 0, 0.5, 0.8709]], "relaxed_in": "r²SCAN", "starting_structure": "a calculated one from the Alexandria database"}, "values": {"sites": {"Ca": {"Vzz_1e21_V_per_m2": -0.48, "asymmetry": 0.7, "isotope": "43Ca", "quadrupole_coupling_size_MHz": 0.475, "highest_NQR_line_MHz": 0.097}, "Rh": {"Vzz_1e21_V_per_m2": -1.44, "asymmetry": 0.0}, "Cu1": {"Vzz_1e21_V_per_m2": 2.44, "asymmetry": 0.0, "Vzz_axis": "along c", "isotope": "63Cu", "quadrupole_coupling_size_MHz": 13.0, "highest_NQR_line_MHz": 6.48}, "Cu2": {"Vzz_1e21_V_per_m2": -0.62, "asymmetry": 0.09, "Vzz_axis": "along c (towards a neighbouring Ge)", "isotope": "63Cu", "quadrupole_coupling_size_MHz": 3.28, "highest_NQR_line_MHz": 1.64}, "Ge1": {"Vzz_1e21_V_per_m2": -10.7, "asymmetry": 0.0, "isotope": "73Ge", "quadrupole_coupling_size_MHz": 50.9, "highest_NQR_line_MHz": 8.49}, "Ge2": {"Vzz_1e21_V_per_m2": -10.9, "asymmetry": 0.0, "isotope": "73Ge", "quadrupole_coupling_size_MHz": 51.5, "highest_NQR_line_MHz": 8.58}, "Ge3": {"Vzz_1e21_V_per_m2": 2.83, "asymmetry": 0.82, "isotope": "73Ge", "quadrupole_coupling_size_MHz": 13.4, "highest_NQR_line_MHz": 2.11}}}, "ground_state": {"method": "r²SCAN", "program": "dft", "energy_above_hull_meV_per_atom": 72, "magnetic_order": "none"}, "notes_on_the_results": {"notes": ["At Cu2, a coarser mesh of k-points changes the gradient by 16%.", "By Löwdin's projections, Cu1's d orbitals hold 9.69 electrons, and dxy + dx²−y² − (dxz + dyz)/2 − dz² is 0.00, with z along the axis of Vzz; Cu2's d orbitals hold 9.69 electrons, and dxy + dx²−y² − (dxz + dyz)/2 − dz² is −0.01, with z along the axis of Vzz. These counts move charge from anions to cations, so they compare only between sites with like neighbours, and to about 0.03 electron. A positive imbalance makes Vzz more positive, but uneven p orbitals, which aren't counted, often outweigh it.", "At Ca, Rh, Ge1, Ge2 and Ge3, a coarser mesh of k-points may change the gradient by up to a quarter, or by 0.04 × 10²¹ V/m² where it is small.", "Where the asymmetry is near 1, Vzz's sign and axis say little."]}, "run_times": {"this_property": ["r²SCAN single point with electric field gradients (10 atoms, 2,250 k-points): 41 s on 16 vCPUs (AMD EPYC).", "r²SCAN single point with electric field gradients (10 atoms, 1,024 k-points): 88 s on 4 vCPUs (Intel Xeon).", "r²SCAN single point (10 atoms, 486 k-points): 75 s on 4 vCPUs (Intel Xeon).", "Together these used 22 vCPU-minutes."]}}